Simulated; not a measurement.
{"formula": "Na2Ag2CaBr6", "space_group": "C2/m", "property": "spin–orbit splittings at the band edges", "method": {"name": "r²SCAN with spin–orbit coupling", "program": "dft", "known_error": "In our tests on 11 semiconductors with no atom heavier than tellurium, r²SCAN's split-off energies were typically 5% under the measured ones (in Carrier and Wei, arXiv:cond-mat/0403409), while its gaps are usually too narrow, and its spin splittings have had only one test against measurement (Sakano et al., arXiv:1205.3005)."}, "notes": ["The bands, and so the gap, were made self-consistent with spin–orbit coupling, with no atom moved.", "The crystal has an inversion, which with time reversal keeps every level twofold, so no band's spins are split.", "Coordinates of k are in the reciprocal axes of the conventional cell.", "The remaining notes are on the crystal's structure and ground state.", "r²SCAN+rVV10 puts Cu's and Ag's filled d levels too high, so such a compound's gap is typically 1 to 2 eV too narrow, and can close."], "caution": "The crystal's structure or ground state is in some doubt; see the notes after the results.", "structure": {"cell": {"a": 7.239, "b": 12.485, "c": 6.941, "beta": 109.95}, "sites": [["Na", "4g", 0, 0.3343, 0], ["Ag", "4h", 0, 0.1671, 0.5], ["Ca", "2a", 0, 0, 0], ["Br", "4i", 0.2441, 0, 0.7498], ["Br", "8j", 0.2433, 0.1668, 0.2535]], "relaxed_in": "r²SCAN+rVV10", "starting_structure": "a calculated one from the Alexandria database"}, "values": {"r²SCAN_gap_without_the_coupling_eV": 3.26, "r²SCAN_gap_with_the_coupling_eV": 3.23, "valence_top_at": "near k = (0.39, 1, −0.37)", "conduction_bottom_at": "Γ", "valence_spin_splitting_meV": 0, "valence_spin_splitting_coefficient_α_eV_Å": 0, "conduction_spin_splitting_meV": 0, "conduction_spin_splitting_coefficient_α_eV_Å": 0}, "ground_state": {"method": "r²SCAN+rVV10", "program": "dft", "energy_above_hull_meV_per_atom": 23, "magnetic_order": "none"}, "notes_on_the_results": {"notes": ["Without the coupling, neither edge is a threefold level that lies clear of the other bands, so no split-off energy is given.", "The remaining notes are on the crystal's structure and ground state.", "The crystal's relaxation moved far from the starting structure."]}, "run_times": {"this_property": ["r²SCAN single point, 2 runs (11 atoms): 15 s (36 k-points) and 31 s (150 k-points) on 4 vCPUs (Intel Xeon).", "r²SCAN single point with band energies (11 atoms, 36 k-points, bands at 83 k-points): 14 s on 16 vCPUs (Intel Xeon).", "r²SCAN single point with band energies (11 atoms, 36 k-points, bands at 30 k-points): 22 s on 4 vCPUs (Intel Xeon).", "r²SCAN+SOC single point with band energies (11 atoms, 36 k-points, with a search for the band edges over many further k-points): 18 s on 16 vCPUs (Intel Xeon).", "Together these used 13 vCPU-minutes."]}}